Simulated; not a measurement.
{"formula": "Na3MgCo2O6", "space_group": "C2", "property": "magnetic ordering temperature, exchange couplings and magnons", "method": {"name": "r²SCAN+U (U = 2.3 eV on Co) fit to collinear orders' energies, with a classical Monte Carlo", "program": "The DFT code and UppASD 6.0.2", "known_error": "On oxides and fluorides with a U it was mostly too low, and came within a quarter of the measured ordering temperature for 7 of 9 in our first test but only 1 of 11 in a second, where it gave 0.1 to 2 times the measured one, and it was far too high for a ferromagnetic iodide."}, "notes": ["These values belong to the calculated collinear order, which may well not be the real one, and another order would have others.", "The couplings are from the energies of collinear orders, with the relaxed crystal held. 21 runs were made, in cells of up to 48 atoms. The k-meshes have 24 to 48 points.", "The model leaves out anisotropy, which can hold a collinear order against a small gain.", "The Curie–Weiss temperature is much rougher than an ordering temperature, and can have the wrong sign where couplings compete.", "A coupling's neighbours are the number of such pairs that an atom of its first site has, on average.", "With the same couplings, quantum spins S would have mean-field and Curie–Weiss temperatures (S + 1)/S times as large as these classical ones.", "With a U the couplings and magnons may still be too strong. Classical spins order too low, which can hide that in the temperature.", "An element's sites are numbered as they come in the structure.", "The remaining notes are on the crystal's structure and ground state.", "The crystal's structure is within 0.1 Å of space group C2/m.", "In our tests on oxides, the gap in r²SCAN with a U missed measured ones by 0.5 eV on average, and was about as often too wide as too narrow.", "r²SCAN+U can choose the wrong magnetic order, or give one to a crystal that really has none.", "With a U, an order of the d orbitals can distort a crystal far more than it really does."], "caution": "Some of these results are doubtful; see the notes after them.", "structure": {"cell": {"a": 5.063, "b": 8.778, "c": 5.508, "beta": 107.92}, "sites": [["Na", "2a", 0, 0, 0], ["Na", "2a", 0, 0.3292, 0], ["Na", "2a", 0, 0.6665, 0], ["Mg", "2b", 0, 0.1651, 0.5], ["Co", "2b", 0, 0.4984, 0.5], ["Co", "2b", 0, 0.832, 0.5], ["O", "4c", 0.2144, 0.6625, 0.6951], ["O", "4c", 0.2367, 0.3419, 0.6944], ["O", "4c", 0.2448, 0.9908, 0.6942]], "relaxed_in": "r²SCAN+U (U = 2.3 eV on Co)", "starting_structure": "a guess, made by putting other elements into another crystal's structure, and relaxing or resizing it with learned potentials"}, "values": {"neel_temperature_K": null, "mean_field_temperature_K": null, "curie_weiss_temperature_K": -36, "model_keeps_the_order": false, "magnon_bandwidth_meV": null, "mean_spins_with_what_they_induce_μB": {"Co1": 1.0}, "chief_couplings": [{"pair": "Co1–Co1", "distance_Å": 5.07, "neighbours": 2, "spins": "opposed", "J_meV": -1.76}, {"pair": "Co1–Co1", "distance_Å": 5.07, "neighbours": 2, "spins": "opposed", "J_meV": -1.51}, {"pair": "Co1–Co1", "distance_Å": 5.07, "neighbours": 2, "spins": "parallel", "J_meV": -1.31}, {"pair": "Co1–Co1", "distance_Å": 5.51, "neighbours": 2, "spins": "opposed", "J_meV": -0.07}, {"pair": "Co1–Co1", "distance_Å": 6.23, "neighbours": 2, "spins": "parallel", "J_meV": -0.04}]}, "ground_state": {"method": "r²SCAN+U", "program": "dft", "energy_above_hull_meV_per_atom": 0, "magnetic_order": "antiferromagnetic"}, "notes_on_the_results": {"notes": ["Those differ slightly, which adds to the error of any difference between the runs, and can by itself fail a check.", "They are fitted to E = −Σ J e·e over pairs of unit vectors, so a positive J favours parallel spins. There are 7 couplings, out to 6.9 Å, which take in those of longer bonds. Of the couplings, 2 are too small to tell from none, and taken as none. The fit misses the energies by 0.05 meV per spin, where those energies span 6.7 meV per spin.", "All of one atom's couplings add up to: Co1 +3.98 meV. In such a sum each counts as positive where it favours this order. In the model, parallel spins lie 6.7 meV per spin above this order, with the structure held.", "Cooled in UppASD, the model ends in a spiral or canted state, 0.40 meV per spin below this order. That gain is 16.9% of the cooled state's energy. In that state the Co1–Co1 pairs at 5.07 Å that are parallel in this order have a mean cosine of −0.31, and the Co1–Co1 pairs at 5.07 Å that are opposed in this order have a mean cosine of −0.58.", "In a classical Monte Carlo (UppASD) the cooled state orders at 6.8 K, against 18 K in mean field. Since that state isn't the collinear order that was calculated, neither of its temperatures is given as a value. In one direction its order has next to no stiffness, since its layers or chains are hardly coupled or since couplings cancel, and a lone layer or chain of such spins never quite orders. So the Monte Carlo's figure is only an estimate: the temperature at which the order spreads across the finite sample that was simulated, or across one of its layers. Whether and where the real crystal orders would depend on its anisotropy and on quantum fluctuations, which are left out.", "The remaining notes are on the crystal's structure and ground state.", "The crystal's relaxation began in space group C2/m with 12 atoms in the primitive cell, and didn't keep that symmetry."]}, "run_times": {"this_property": ["r²SCAN+U single point, 20 runs (spin-polarised): from 25 s (24 atoms, 48 k-points) to 12 min (48 atoms, 36 k-points) on 16 vCPUs (Intel Xeon), summing to 75 min.", "r²SCAN+U single point (48 atoms, 24 k-points, spin-polarised): 26 min on 16 vCPUs (Intel Xeon).", "UppASD, classical Heisenberg Monte Carlo temperature scan with the model's ground state (2 spins and 10 couplings per cell, supercells of some thousands of spins): 23 s on 16 vCPUs (Intel Xeon).", "Together these used 27 vCPU-hours."]}}